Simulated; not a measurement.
{"formula": "CeUCu2As2O2", "space_group": "P4mm", "property": "magnetic ground state among collinear orders", "method": {"name": "r²SCAN", "program": "dft", "known_error": "On compounds of Ce, Yb and the actinides in our tests, it told rightly whether a magnet has a net moment or is an antiferromagnet in 29 of 41, and gave moments to 30 of 43 that have no magnetic order. Its competing phases and elements may have used any of our builds. Put on one zero, their energies agreed within 0.13 meV per atom in nine of ten, but about one magnetic run in fifty ended in another state."}, "notes": ["The moments are spins alone, and a site's is that within a sphere whose radius is about 0.4 of its atom's shortest bond.", "A label such as As1 counts that element's sites, in the structure's order.", "The values with spin–orbit coupling rest on a further run, with no atom moved and the spins started along c. All the others leave it out. A small change in an actinide's spin doesn't show that the coupling matters little.", "The polarisation is averaged over about 0.1 eV.", "r²SCAN leaves the 4f electron of trivalent Ce at the Fermi level, which can make an insulator a metal. A partly filled 4f shell has several states in r²SCAN, and a calculation can end in one that is up to 0.1 eV per atom above the lowest.", "A partly filled 5f shell has several states in r²SCAN, and a calculation can end in one that is up to 0.1 eV per atom above the lowest, with another gap and another ranking of the magnetic orders. In our tests, r²SCAN's volumes for metals with moments on uranium ran from 4% too small to 7% too large.", "The moments on uranium are the spins alone, without the orbital moment, which opposes the spin and is usually as large or larger. The real moments on uranium, and their order, may be quite different, and in many such metals they vanish.", "DFT can miss strong correlation in the 5f bands of uranium, so the real states at the Fermi level may be quite different.", "r²SCAN can give a metal moments that are too large, or that the real one lacks, and can choose the wrong order.", "The moment on Ce is the spin alone, without the orbital moment, which opposes the spin and is usually larger."], "caution": "Some of these results are doubtful; see the notes after them.", "structure": {"cell": {"a": 3.917, "c": 8.38}, "sites": [["Ce", "1a", 0, 0, 0], ["U", "1b", 0.5, 0.5, 0.3054], ["Cu", "2c", 0.5, 0, 0.6553], ["As", "1a", 0, 0, 0.4791], ["As", "1b", 0.5, 0.5, 0.8322], ["O", "2c", 0.5, 0, 0.1634]], "relaxed_in": "r²SCAN", "starting_structure": "a calculated one from the Open Quantum Materials Database"}, "values": {"magnetic_order": "ferromagnetic", "kind_of_order_is_decided_in_this_method": false, "net_moment_μB_per_formula_unit": 2.32, "magnetisation_T": 0.21, "site_moments_μB": {"Ce": 0.51, "U": 1.68, "Cu": -0.04, "As1": -0.05, "As2": -0.04, "O": -0.04}, "spin_polarisation_at_fermi_level_percent": 76, "with_spin_orbit": {"sizes_of_spin_moments_μB": {"Ce": 0.46, "U": 1.51}, "net_spin_moment_μB_per_formula_unit": 2.09}, "without_it_on_the_same_k_points": {"sizes_of_spin_moments_μB": {"Ce": 0.49, "U": 1.67}, "net_spin_moment_μB_per_formula_unit": 2.27}, "list_of_orders": [{"order": "spins opposed in none of the U–U pairs at 3.92 Å and all of the Ce–U pairs at 6.44 Å", "energy_meV_per_magnetic_atom": -7.6}, {"order": "parallel spins", "energy_meV_per_magnetic_atom": 0}, {"order": "spins opposed in 3/4 of the U–U pairs at 3.92 Å and half of the Ce–U pairs at 6.44 Å (0.2 to 0.6 μB on Ce)", "energy_meV_per_magnetic_atom": 3.1}, {"order": "spins opposed in all of the U–U pairs at 3.92 Å and half of the Ce–U pairs at 6.44 Å (0.4 μB on only half of the Ce)", "energy_meV_per_magnetic_atom": 10.1}]}, "ground_state": {"method": "r²SCAN", "program": "dft", "energy_above_hull_meV_per_atom": 0}, "notes_on_the_results": {"notes": ["By their coarse meshes of k-points, the list's energies can be several meV off.", "The magnetic order is undecided, since the lowest states are too close to rank with confidence. The values are for one of them.", "This is the lowest state found from eight collinear starts. The list's distances and energies, per Ce or U atom, are from rougher runs with fewer k-points, on the structure relaxed from parallel spins. The differences below zero are too small for those runs to tell, and the lowest had no final run. The list leaves out further states, from +7.9 up."]}}